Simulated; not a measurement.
{"title": "A matched pair for the selective deposition of HfO₂: HfCl₄, with aniline as the inhibitor, on Ir(111) and on SiO₂", "precursor": "HfCl₄ [hafnium tetrachloride]", "inhibitor": "aniline", "series": ["Selective deposition: HfCl₄ [hafnium tetrachloride], after aniline, on two surfaces. The first is each member in turn, and the second is amorphous SiO₂ with 4.1 OH per nm²"], "method": "Plane-wave PAW DFT, on periodic slabs. Learned potentials quenched any glass and proposed the poses and paths, and r²SCAN+rVV10 refined the lowest, so it gives the structures, bond lengths and charges. The other functionals' energies are single points on those structures, with hybrids only where the slab has a gap. A lower pose or path may exist, and only a few sorts of first reaction were searched. On a layer those were up to three sorts at what is left of the surface, and one attack on the inhibitor.", "known_errors": "Such calculations failed our test of whether they predict a measured selectivity. A kinetic rule, which we fixed beforehand, turned their energies into a call of growth on one surface, on the other, or with no selectivity. It was right for 22 of 50 published cases (44%), where always saying “no selectivity” is right for 25. Of the 25 selective cases it got 6 and had 3 backwards, and it called 9 of the other 25 selective. Where all the functionals agreed it was right for 19 of 38. On 24 further cases it got 11, as does that same guess. This tests the slabs, the energies and that rule together, and says nothing of any one energy's accuracy. The simpler comparisons of rates that are given here weren't tested themselves, and neither they nor the methods' agreement should be read as a forecast of whether or where a film grows. Each surface is one small, ideal patch, which is taken to stay as it is. A rate is that of the most reactive site that was found, however scarce, so a face with few such sites can seem as reactive as one with many. Steps, grain boundaries, dirt, later reactions, the precursor's decomposition in the gas and the growth of nuclei are left out, so a ratio of first steps' rates isn't a film's selectivity. This method's transition states missed our check against measurements: r²SCAN+rVV10 put 18 of 19, mostly of small molecules on silicon and metals, lower against the gas than experiments do, and was off by 0.38 eV on average (76% of their mean size, or 3.7 decades in a rate at 250 °C), and rev-vdW-DF2 by 0.30 eV (59%). A second check judged r²SCAN+rVV10's mean errors by pass marks that we fixed beforehand. Its measurements are mostly of small molecules, and its desorptions mostly of weakly bound ones, near 200 K. The 55 free-energy barriers to desorption from metals were 22% off, mostly too high, which passes, but is no better than guessing one value for all (rev-vdW-DF2 was 30% off, mostly too low, and misses). Without Au and Ag r²SCAN+rVV10's error is 32%, which would miss. The 31 on bare oxides and graphite were 18% off, which passes (rev-vdW-DF2 was 29% off, and misses). The 20 prefactors of desorption were 1.5 decades off, mostly too high, which only just passes, but is no better than guessing one value for all. The 16 free-energy barriers to a first reaction on metals were 26% off, mostly too low, which misses (rev-vdW-DF2 was 26% off, mostly too low, and misses). The 14 free-energy barriers to a layer's decomposition on metals were 51% off, mostly too high, which misses, and is no better than guessing one value for all (rev-vdW-DF2 was 50% off, and misses). The worst was four times too high, in a perfect layer that left its fragments no free site, and 3 more layers gave no value. The 10 chances that a precursor reacts at a collision were 4.2 decades off, too high in 8, which misses, and is no better than guessing one value for all (rev-vdW-DF2 was 4.0 decades off, too high in 8, and misses). About half of those references are our estimates from the dose that saturates a face, whereas the calculation is for its best site. The 12 chances that H₂ or CH₄ reacts at a collision with a metal were 1.6 decades off, too high in 12, which passes (rev-vdW-DF2 was 1.0 decades off, too high in 10, and passes). The 43 full layers' densities were 27% off, which misses. On metals the outcome was right for 42 of 43 molecules that react on heating, and 18 of 27 that leave whole, which misses. Another 5 of its slowest cases hadn't ended. No rate was checked for a precursor of Mo, Ru or Hf, on a native oxide, or for any precursor on a layer. The SiO₂ slab isn't in its lowest form. The values here count from the slab as it was prepared, unless they say otherwise.", "definitions": "Energies are electronic ones, in eV, with no zero-point term. A binding energy, a top and a reaction energy count from the surface and the molecule apart, and are negative where they lie lower. A reaction's top is its highest saddle, or what stands in for one, and its products may lie higher still. Its barrier is that top above the whole molecule's bound state, as it's given. No barrier was searched between that state and the gas or a path's start, so the desorption barrier is taken as the binding's size. A reaction's values are those of the site where its path was followed, and its product may lie lower at another. A table of the fastest reaction's rates takes each method's own fastest at each temperature. But on a layer each reaction's way in from the gas was followed too, and gives the top where it's the harder step. A star marks what is bound to the surface, and ·H a molecule or ligand that has taken up a hydrogen.", "rates": {"about": "Rates are by transition-state theory, from each named method's energies on r²SCAN+rVV10's structures, with a value for each temperature. The spread is the range of the methods' logarithms. rev-vdW-DF2 and optB88-vdW are close kin, so their agreement shows little. Gases are ideal, with their translation, rigid rotation, symmetry number and spin. Calculated vibrations are r²SCAN+rVV10's harmonic ones, of the whole molecule and of the surface's light atoms that it engages. A small imaginary one counts as real, and any under 50 cm⁻¹ is raised to that. Vibrations from the clean face are r²SCAN+rVV10's harmonic ones for the same sort of state without the inhibitor, so they leave out any entropy that crowding takes. Estimated vibrations come from a rule of ours, which turns a gas's rigid motions into soft vibrations and is fitted to calculated ones, so their prefactors are only typical ones. On 919 calculated states, most of them outside that fit, it misses the free energy's thermal part by 12% on average (about 13-fold in a rate at 280 °C), and by far more with bulky ligands, so it's shifted to match a like calculated state where there is one. Every site is taken to cover 0.2 nm², to match the calculated one, to ignore its neighbours and to trap each molecule that strikes it while it's empty. Desorption follows from that by detailed balance. “At once” marks a constant over kT/h, about 10¹³ s⁻¹, where this theory fails and no spread is given. A reaction's rate is how fast an unreacted site is converted for good, if that were its only reaction. A product can fall back until its by-product leaves, or until a further step uses it up, which is assumed to take a second. Only the time that a site spends unreacted is counted, so a rate can exceed that step's. An H atom that splits off an arriving molecule on a metal is assumed not to return. The rate includes the wait for a molecule, so it can't exceed the collisions, and methods that all reach that limit may still differ on the barrier. Tunnelling, other conformers and a weakly bound molecule's free gliding are left out, so the spread isn't the whole error. These are single steps on an ideal face, and not rates of growth.", "celsius": [150, 250, 350], "pressures_Pa": {"precursor": 10, "inhibitor": 100}}, "surfaces": {"Ir(111)": {"is": "bare Ir(111)", "work_function_eV": {"r²SCAN+rVV10": 5.63}}, "SiO₂": {"is": "amorphous SiO₂ with 4.1 OH per nm²", "note": "This is one patch of 1.5 nm² of one glass, whose sites differ from each other and from other patches'. It has strained small rings, and hollows about 5 Å deep.", "slab's_band_edges_from_the_vacuum_eV": {"r²SCAN+rVV10": {"highest_filled": -8.15, "lowest_empty": -1.93}, "HSE06-D3(BJ)": {"highest_filled": -9.09, "lowest_empty": -1.75}}}}, "precursor_on_the_clean_surfaces": {"Ir(111)": {"cell": "1.02 nm², 64 atoms before the gas, 3×3 k-points and 570 eV", "whole_molecule": {"held_by": "4 bonds between its Hf and the face's Ir and 3 bonds between its Cl and the face's Ir", "shortest_distances_Å": {"its Hf to the face's Ir": 2.54, "its Cl to the face's Ir": 2.46}, "its_most_stretched_bond": "Hf–Cl, by 9%", "bader_charge_of_the_bound_molecule_e": 0.0, "binding_energy_eV": {"r²SCAN+rVV10": -2.29, "rev-vdW-DF2": -1.74, "optB88-vdW": -1.71, "spread": "0.58 eV (25%)"}, "vibrations": "calculated", "desorption": {"log10_prefactor_per_second_at_250_C": 17.5, "log10_rate_constant_per_second": {"r²SCAN+rVV10": [-8.5, -3.5, -0.2], "rev-vdW-DF2": [-1.9, 1.8, 4.3], "optB88-vdW": [-1.6, 2.1, 4.5], "spread": [6.9, 5.6, 4.7]}}}, "fastest_reaction_by_r²SCAN+rVV10_at_250_C": {"equation": "HfCl₄ → HfCl₃* + Cl*", "doubts": ["Some of these results are doubtful; see the notes after them."], "sort": "scission of its Hf–Cl bond", "lengths_at_its_top_Å": {"Hf–Cl, parting": 3.16}, "bader_charge_of_the_gas's_atoms_at_its_end_e": 0.08, "barrier_eV": {"r²SCAN+rVV10": 0.51, "rev-vdW-DF2": 0.43, "optB88-vdW": 0.42, "spread": "0.09 eV (18%)"}, "top_eV": {"r²SCAN+rVV10": -1.78, "rev-vdW-DF2": -1.31, "optB88-vdW": -1.29, "spread": "0.49 eV (28%)"}, "reaction_energy_eV": {"r²SCAN+rVV10": -1.88, "rev-vdW-DF2": -1.38, "optB88-vdW": -1.35, "spread": "0.53 eV (28%)"}, "vibrations": "calculated", "log10_prefactor_per_second_at_250_C": 13.3, "notes_on_the_results": {"doubts": ["By r²SCAN+rVV10 at 250 °C its product mostly falls back, so its rate rests on the assumed further step, and would be higher if that is quicker, as when its parts move apart on the metal or one of them desorbs."]}}, "log10_rate_of_the_fastest_reaction_per_site_per_second": {"r²SCAN+rVV10": [-3.9, -3.0, -2.4], "rev-vdW-DF2": [-3.2, -2.4, -2.3], "optB88-vdW": [-3.3, -2.5, -2.5], "spread": [0.7, 0.6, 0.2]}}, "SiO₂": {"cell": "1.45 nm², 101 atoms before the gas, 1×1 k-points and 540 eV", "whole_molecule": {"held_by": "2 bonds between its Hf and the face's O and 2 hydrogen bonds between its Cl and the face's H", "shortest_distances_Å": {"its Hf to the face's O": 2.32, "its Cl to the face's H": 2.36}, "its_most_stretched_bond": "Hf–Cl, by 6%", "bader_charge_of_the_bound_molecule_e": -0.04, "binding_energy_eV": {"r²SCAN+rVV10": -1.32, "rev-vdW-DF2": -1.03, "optB88-vdW": -1.28, "HSE06-D3(BJ)": -1.36, "ωB97M-V": -1.44, "spread": "0.41 eV (31%)"}, "vibrations": "calculated", "desorption": {"log10_prefactor_per_second_at_250_C": 17.4, "log10_rate_constant_per_second": {"r²SCAN+rVV10": [3.0, 5.7, 7.6], "rev-vdW-DF2": [6.4, 8.5, 9.9], "optB88-vdW": [3.5, 6.2, 8.0], "HSE06-D3(BJ)": [2.5, 5.4, 7.3], "ωB97M-V": [1.6, 4.6, 6.7], "spread": [4.8, 3.9, 3.2]}}}, "fastest_reaction_by_r²SCAN+rVV10_at_250_C": {"equation": "O–H* + HfCl₄ → O–HfCl₃* + HCl", "sort": "exchange of its Cl with the face's O–H", "lengths_at_its_top_Å": {"O–H, parting": 1.39, "H–Cl, forming": 1.43, "Hf–O, forming": 2.1}, "barrier_eV": {"r²SCAN+rVV10": 0.59, "rev-vdW-DF2": 0.57, "optB88-vdW": 0.59, "HSE06-D3(BJ)": 0.63, "ωB97M-V": 0.72, "spread": "0.15 eV (25%)"}, "top_eV": {"r²SCAN+rVV10": -0.73, "rev-vdW-DF2": -0.47, "optB88-vdW": -0.69, "HSE06-D3(BJ)": -0.73, "ωB97M-V": -0.72, "spread": "0.26 eV (36%)"}, "reaction_energy_with_the_by_product_in_the_gas_eV": {"r²SCAN+rVV10": -0.56, "rev-vdW-DF2": -0.43, "optB88-vdW": -0.59, "HSE06-D3(BJ)": -0.66, "ωB97M-V": -0.67, "spread": "0.24 eV (43%)"}, "desorption_barrier_of_the_by_product_eV": {"r²SCAN+rVV10": 0.5, "rev-vdW-DF2": 0.4, "optB88-vdW": 0.49, "HSE06-D3(BJ)": 0.43, "ωB97M-V": 0.49, "spread": "0.10 eV (20%)"}, "vibrations": "calculated", "log10_prefactor_per_second_at_250_C": 12.5}, "log10_rate_of_the_fastest_reaction_per_site_per_second": {"r²SCAN+rVV10": [4.2, 4.1, 4.0], "rev-vdW-DF2": [4.1, 3.7, 3.1], "optB88-vdW": [4.2, 4.1, 4.0], "HSE06-D3(BJ)": [4.2, 4.1, 4.0], "ωB97M-V": [4.1, 4.1, 4.0], "spread": [0.1, 0.4, 0.9]}}}, "inhibitor_on_the_clean_surfaces": {"Ir(111)": {"cell": "1.02 nm², 64 atoms before the gas, 3×3 k-points and 570 eV", "whole_molecule": {"held_by": "6 bonds between its C and the face's Ir and 1 bond between its N and the face's Ir", "shortest_distances_Å": {"its C to the face's Ir": 2.15, "its N to the face's Ir": 2.2}, "its_most_stretched_bond": "C–C, by 7%", "bader_charge_of_the_bound_molecule_e": -0.09, "binding_energy_eV": {"r²SCAN+rVV10": -2.91, "rev-vdW-DF2": -2.41, "optB88-vdW": -2.13, "spread": "0.78 eV (27%)"}, "vibrations": "calculated", "desorption": {"log10_prefactor_per_second_at_250_C": 20.6, "log10_rate_constant_per_second": {"r²SCAN+rVV10": [-13.8, -7.2, -2.8], "rev-vdW-DF2": [-7.8, -2.3, 1.3], "optB88-vdW": [-4.5, 0.3, 3.6], "spread": [9.3, 7.5, 6.4]}}}, "fastest_reaction_by_r²SCAN+rVV10_at_250_C": {"equation": "aniline → NHPh* + H*, by N–H scission", "doubts": ["Some of these results are doubtful; see the notes after them."], "sort": "scission of its N–H bond", "lengths_at_its_top_Å": {"N–H, parting": 1.53}, "bader_charge_of_the_gas's_atoms_at_its_end_e": -0.44, "barrier_eV": {"r²SCAN+rVV10": 1.06, "rev-vdW-DF2": 0.98, "optB88-vdW": 1.0, "spread": "0.08 eV (8%)"}, "reaction_energy_eV": {"r²SCAN+rVV10": -2.31, "rev-vdW-DF2": -1.8, "optB88-vdW": -1.57, "spread": "0.74 eV (32%)"}, "vibrations": "calculated", "log10_prefactor_per_second_at_250_C": 13.2, "notes_on_the_results": {"doubts": ["By r²SCAN+rVV10 at 250 °C its H could return within a second, so its rate holds only if that H is carried off."]}}, "log10_rate_of_the_fastest_reaction_per_site_per_second": {"r²SCAN+rVV10": [2.9, 4.8, 5.3], "rev-vdW-DF2": [3.8, 5.2, 5.3], "optB88-vdW": [3.6, 5.1, 5.3], "spread": [0.9, 0.4, 0.0]}, "other_reactions": [{"equation": "aniline → C₆H₆N* + H*, by C–H scission", "doubts": ["Some of these results are doubtful; see the notes after them."], "r²SCAN+rVV10": {"reaction_energy_eV": -2.24}, "notes_on_the_results": {"doubts": ["Its reaction energy is that of a lower form of the product, to which no way was calculated."]}}]}, "SiO₂": {"cell": "1.45 nm², 101 atoms before the gas, 1×1 k-points and 540 eV", "whole_molecule": {"held_by": "1 hydrogen bond between its N and the face's H", "shortest_distances_Å": {"its N to the face's H": 1.73}, "bader_charge_of_the_bound_molecule_e": 0.11, "binding_energy_eV": {"r²SCAN+rVV10": -1.13, "rev-vdW-DF2": -1.03, "optB88-vdW": -1.3, "HSE06-D3(BJ)": -1.16, "ωB97M-V": -1.17, "spread": "0.27 eV (24%)"}, "vibrations": "calculated", "desorption": {"log10_prefactor_per_second_at_250_C": 17.4, "log10_rate_constant_per_second": {"r²SCAN+rVV10": [5.1, 7.5, 9.0], "rev-vdW-DF2": [6.3, 8.5, 9.9], "optB88-vdW": [3.1, 5.8, 7.7], "HSE06-D3(BJ)": [4.7, 7.2, 8.8], "ωB97M-V": [4.7, 7.1, 8.7], "spread": [3.2, 2.7, 2.2]}}}, "fastest_reaction_by_r²SCAN+rVV10_at_250_C": {"equation": "OH* + aniline → NHPh* + H₂O", "doubts": ["Some of these results are doubtful; see the notes after them."], "sort": "condensation of its N–H with the face's O–H group", "lengths_at_its_top_Å": {"N–H, parting": 1.34, "O–H, parting": 1.34, "Si–N, forming": 1.85, "H–O, forming": 1.18}, "barrier_eV": {"r²SCAN+rVV10": 1.66, "rev-vdW-DF2": 1.54, "optB88-vdW": 1.68, "HSE06-D3(BJ)": 1.67, "ωB97M-V": 1.8, "spread": "0.26 eV (16%)"}, "desorption_barrier_of_the_by_product_eV": {"r²SCAN+rVV10": 0.5, "rev-vdW-DF2": 0.38, "optB88-vdW": 0.46, "HSE06-D3(BJ)": 0.39, "ωB97M-V": 0.47, "spread": "0.12 eV (24%)"}, "vibrations": "calculated", "log10_prefactor_per_second_at_250_C": 11.8, "notes_on_the_results": {"doubts": ["An approximate top stands in for its transition state, so its rate is rough.", "Its top is a saddle that a separate search of ours found, and wasn't converged again here."]}}, "log10_rate_of_the_fastest_reaction_per_site_per_second": {"r²SCAN+rVV10": [-6.4, -4.9, -4.1], "rev-vdW-DF2": [-5.8, -4.7, -4.0], "optB88-vdW": [-6.5, -3.6, -3.0], "HSE06-D3(BJ)": [-6.5, -4.7, -4.0], "ωB97M-V": [-8.1, -5.9, -5.0], "spread": [2.3, 2.3, 2.0]}, "other_reactions": [{"equation": "aniline → NHPh* + H*, by N–H scission, opening one of the face's Si–O bonds", "r²SCAN+rVV10": {"reaction_energy_eV": -0.46}, "notes_on_the_results": {"doubts": ["At 250 °C its product mostly falls back."]}}]}}, "inhibitor_layers": {"Ir(111)": {"form": "a layer of whole aniline molecules (aniline → aniline*)", "doubts": ["Some of these results are doubtful; see the notes after them."], "molecules_in_the_cell": 2, "molecules_per_nm2": 1.3, "height_Å": 2.8, "bonds_to_the_face": {"N–Ir": {"for_each_molecule": 1.0, "mean_Å": 2.21}, "C–Ir": {"for_each_molecule": 6.0, "mean_Å": 2.17}}, "share_of_the_face_hidden_from_above": 0.5, "widest_opening_from_above_Å": 5.9, "widest_opening_with_one_missing_Å": 8.2, "energy_of_adding_the_first_eV": {"r²SCAN+rVV10": -2.99, "rev-vdW-DF2": -2.49, "optB88-vdW": -2.2, "spread": "0.79 eV (26%)"}, "notes_on_the_results": {"doubts": ["The layer that we call full hides 50% of the face, not counting the face's own groups, and has an opening 5.9 Å wide. One more molecule can be added, and only our criterion on its energy stops the layer there."]}}, "SiO₂": {"form": "a layer of C₆H₆N from aniline, held by N–Si bonds, in place of some of the face's OH (aniline + OH* → C₆H₆N* + H₂O)", "molecules_in_the_cell": 5, "molecules_per_nm2": 3.4, "height_Å": 3.9, "bonds_to_the_face": {"N–Si": {"mean_Å": 1.7}}, "hydrogen_bonds": {"the face's O–H to its N": {"for_each_molecule": 0.2, "mean_Å": 1.78}, "its N–H to the face's O": {"for_each_molecule": 0.2, "mean_Å": 2.17}}, "share_of_the_face_hidden_from_above": 0.81, "widest_opening_from_above_Å": 3.2, "widest_opening_with_one_missing_Å": 4.3, "energy_of_adding_the_first_eV": {"r²SCAN+rVV10": 0.11, "rev-vdW-DF2": 0.12, "optB88-vdW": -0.07, "HSE06-D3(BJ)": -0.05, "ωB97M-V": 0.0, "spread": "0.19 eV (173%)"}, "notes_on_the_results": {"doubts": ["By r²SCAN+rVV10 this form wouldn't be taken up in 100 s at 100 Pa and then stay for a second, between 100 and 300 °C, so the layer may not form.", "At 200 °C, with the inhibitor at 100 Pa and what it gives off at 0.1 Pa, this layer's free energy is about 0.4 eV a cell above that of a layer of 1 molecule, by r²SCAN+rVV10 and a lone molecule's thermal terms. So it would fill only with more of the inhibitor, or less of that gas."]}}}, "precursor_on_a_full_layer": {"Ir(111)": {"note": "These take the layer as given, though r²SCAN+rVV10 doesn't show it to stay at 350 °C.", "cell": "1.59 nm², with 128 atoms in the slab and its layer, 2×2 k-points and a cutoff of 570 eV", "not_searched": ["No further reaction was searched, since in the learned potential the precursor reacts freely with the face itself."], "whole_molecule": {"held_by": "bonding of its Hf to the face's Ir, bonding of its Cl to the face's Ir and hydrogen bonding of its Cl to an inhibitor's H", "shortest_distances_Å": {"its Cl to the face's Ir": 2.49, "its Hf to the face's Ir": 2.72}, "height_of_its_Hf_above_the_undisturbed_layer's_highest_heavy_atom_Å": 0.2, "bader_charge_of_the_bound_molecule_e": -0.28, "binding_energy_eV": {"r²SCAN+rVV10": -2.98, "rev-vdW-DF2": -2.45, "optB88-vdW": -2.51, "spread": "0.53 eV (18%)"}, "vibrations": "estimated", "desorption": {"log10_prefactor_per_second_at_250_C": 17.3, "log10_rate_constant_per_second": {"r²SCAN+rVV10": [-17.5, -10.8, -6.3], "rev-vdW-DF2": [-11.1, -5.7, -2.0], "optB88-vdW": [-11.9, -6.3, -2.5], "spread": [6.4, 5.1, 4.3]}}}, "fastest_reaction_by_r²SCAN+rVV10_at_250_C": {"equation": "HfCl₄ → HfCl₃* + Cl*", "doubts": ["Some of these results are doubtful; see the notes after them."], "sort": "scission of its Hf–Cl bond", "lengths_at_its_top_Å": {"Hf–Cl, parting": 3.54}, "barrier_eV": {"r²SCAN+rVV10": 0.54, "rev-vdW-DF2": 0.42, "optB88-vdW": 0.35, "spread": "0.19 eV (35%)"}, "top_eV": {"r²SCAN+rVV10": -2.44, "rev-vdW-DF2": -2.02, "optB88-vdW": -2.17, "spread": "0.42 eV (17%)"}, "reaction_energy_eV": {"r²SCAN+rVV10": -2.88, "rev-vdW-DF2": -2.45, "optB88-vdW": -2.59, "spread": "0.43 eV (15%)"}, "vibrations": "from the clean face and estimated", "log10_prefactor_per_second_at_250_C": 13.1, "notes_on_the_results": {"doubts": ["By r²SCAN+rVV10 at 250 °C its product mostly falls back, so its rate rests on the assumed further step, and would be higher if that is quicker."]}}, "log10_rate_of_the_fastest_reaction_per_site_per_second": {"r²SCAN+rVV10": [-1.0, -0.6, -0.4], "rev-vdW-DF2": [0.3, 0.4, 0.4], "optB88-vdW": [1.2, 1.1, 1.1], "spread": [2.2, 1.7, 1.5]}}, "SiO₂": "It wasn't calculated, since this layer isn't shown to stay at any of these temperatures, by any of the methods."}, "precursor_on_a_layer_with_one_molecule_missing": {"Ir(111)": {"note": "These take the layer as given, though r²SCAN+rVV10 doesn't show it to stay at 350 °C.", "cell": "1.59 nm², with 114 atoms in the slab and its layer, 2×2 k-points and a cutoff of 570 eV", "not_searched": ["No further reaction was searched, since in the learned potential the precursor reacts freely with the face itself."], "whole_molecule": {"held_by": "bonding of its Hf to the face's Ir, bonding of its Cl to the face's Ir and hydrogen bonding of its Cl to an inhibitor's H", "shortest_distances_Å": {"its Cl to the face's Ir": 2.45, "its Hf to the face's Ir": 2.72}, "height_of_its_Hf_above_the_undisturbed_layer's_highest_heavy_atom_Å": 0.2, "bader_charge_of_the_bound_molecule_e": -0.13, "binding_energy_eV": {"r²SCAN+rVV10": -2.47, "rev-vdW-DF2": -1.98, "optB88-vdW": -2.03, "spread": "0.49 eV (20%)"}, "vibrations": "estimated", "desorption": {"log10_prefactor_per_second_at_250_C": 17.3, "log10_rate_constant_per_second": {"r²SCAN+rVV10": [-11.4, -5.9, -2.2], "rev-vdW-DF2": [-5.6, -1.2, 1.8], "optB88-vdW": [-6.2, -1.7, 1.4], "spread": [5.8, 4.7, 4.0]}}}, "fastest_reaction_by_r²SCAN+rVV10_at_250_C": {"equation": "HfCl₄ → HfCl₃* + Cl*", "doubts": ["Some of these results are doubtful; see the notes after them."], "sort": "scission of its Hf–Cl bond", "lengths_at_its_top_Å": {"Hf–Cl, parting": 3.23}, "barrier_eV": {"r²SCAN+rVV10": 0.5, "rev-vdW-DF2": 0.49, "optB88-vdW": 0.51, "spread": "0.02 eV (4%)"}, "top_eV": {"r²SCAN+rVV10": -1.97, "rev-vdW-DF2": -1.49, "optB88-vdW": -1.52, "spread": "0.48 eV (24%)"}, "reaction_energy_eV": {"r²SCAN+rVV10": -2.19, "rev-vdW-DF2": -1.7, "optB88-vdW": -1.71, "spread": "0.49 eV (22%)"}, "vibrations": "from the clean face and estimated", "log10_prefactor_per_second_at_250_C": 13.1, "notes_on_the_results": {"doubts": ["By r²SCAN+rVV10 at 250 °C its product mostly falls back, so its rate rests on the assumed further step, and would be higher if that is quicker, as when its parts move apart on the metal or one of them desorbs."]}}, "log10_rate_of_the_fastest_reaction_per_site_per_second": {"r²SCAN+rVV10": [-3.1, -2.4, -1.8], "rev-vdW-DF2": [-3.1, -2.4, -1.9], "optB88-vdW": [-3.6, -2.8, -2.2], "spread": [0.5, 0.4, 0.4]}, "notes_on_the_results": {"doubts": ["The precursor binds less strongly here than on the full layer. That layer's pose was tried here too, less the missing molecule, and did worse than there."]}}, "SiO₂": "It wasn't calculated, since this layer isn't shown to stay at any of these temperatures, by any of the methods."}, "comparison": {"about": "These are calculated steps on ideal slabs, and no forecast of whether or where a film grows, even where the methods agree. A rule that we built on such steps called 22 of 50 published cases of selective deposition rightly (44%), where always saying “no selectivity” gets 25. What follows comes from the same states as the rates above. The precursor's uptake is how often an empty site gains it for at least a second. Where the bound molecule stays that long, every collision is assumed to count, less any that a calculated saddle before that state turns back. Otherwise it's the collisions times the chance of its likeliest reaction that leaves its central atom there. It has a range where a product can fall back or carry that atom off, or where the whole molecule, if it ignored its neighbours, would fill most sites but leaves within a second, as the further step that uses that state up takes a second or no time. Where r²SCAN+rVV10 has a by-product leave within that second, its calculated exit is the further step, and gives no range. By our own criterion the inhibitor stays where a lone molecule takes the layer's form within 100 s at 100 Pa, and then can't return to the gas within a second. A form that loses an H to a metal, or an acidic one to a bare metallic nitride's N or a metal's adsorbed O (whose hop to the metal is assumed), stays instead unless it's over 0.2 eV uphill in free energy, with that H adsorbed or gone as H₂ at 0.1 Pa, and always where we lack the H's energy. The layer is then taken to be complete, unless heat removes one of its molecules, or takes one over the top of a scission on a metal (other than a β hydrogen's), within a second, which may only thin it, and the precursor then has no rate. Nor has it where a form that wouldn't last crosses such a top, or loses one of two fragments other than H, sooner than it returns to the gas. Otherwise, where no form stays the surface is taken to be clean, though a few molecules may still break there, and where only another form does, whose layer wasn't calculated, the precursor has no rate. A layer is full by our own cut-off on what a further molecule gains, and a missing molecule's site is as it was before the inhibitor came. Further bonds, cross-links and reactions of a molecule's leftover ligands are left out, and only a few sorts of loss were searched. A form that has given off a by-product is assumed not to return, though on a hydroxylated oxide it might, by taking a neighbouring OH's proton.", "the_inhibitor's_fate": {"Ir(111)": {"r²SCAN+rVV10": ["stays", "stays", "is thinned by heat"], "rev-vdW-DF2": ["stays", "is thinned by heat", "stays in another form"], "optB88-vdW": ["is thinned by heat", "stays in another form", "stays in another form"]}, "SiO₂": {"r²SCAN+rVV10": ["reacts too slowly to stay", "reacts too slowly to stay", "reacts too slowly to stay"], "rev-vdW-DF2": ["reacts too slowly to stay", "reacts too slowly to stay", "reacts too slowly to stay"], "optB88-vdW": ["reacts too slowly to stay", "reacts too slowly to stay", "reacts too slowly to stay"], "HSE06-D3(BJ)": ["reacts too slowly to stay", "reacts too slowly to stay", "reacts too slowly to stay"], "ωB97M-V": ["reacts too slowly to stay", "reacts too slowly to stay", "reacts too slowly to stay"]}}, "log10_of_the_precursor's_uptake_on_Ir(111)_over_that_on_SiO₂": {"without the inhibitor": {"r²SCAN+rVV10": [0.0, 0.0, 0.0], "rev-vdW-DF2": [0.1, "-3.8 to 0.4", "-5.2 to 1.0"], "optB88-vdW": [0.0, "-4.6 to 0.0", "-6.4 to 0.1"], "spread": [0.1, 4.6, 6.4]}}, "at_250_C": {"the inhibitor": "By r²SCAN+rVV10, on Ir(111) the inhibitor stays, and on SiO₂ it reacts too slowly to stay. On Ir(111) the full layer's last molecule desorbs in about 10^3 s. On Ir(111) the layer that we call full hides only 50% of the face, not counting any groups of the face's own. On Ir(111) no rate is given for the layer's loss by H₂O. On SiO₂ the inhibitor would react in about 10^4.9 s, so a longer dose or a slightly lower barrier would leave some of it. On SiO₂ the inhibitor's own barrier is rough, as its top is no saddle. By rev-vdW-DF2, on Ir(111) it is thinned by heat. By optB88-vdW, on Ir(111) it stays in another form.", "without the inhibitor": "By r²SCAN+rVV10, on Ir(111) the precursor binds by 2.3 eV and stays, and is assumed to be taken up at every collision, which is an upper limit, as any barrier on its way in is left out. On SiO₂ the precursor is taken up by reacting (O–H* + HfCl₄ → O–HfCl₃* + HCl), at about 10^4 s⁻¹. Its calculated uptake is within tenfold on the two by r²SCAN+rVV10, but left undecided between the two by rev-vdW-DF2 and optB88-vdW. It's over 1 s⁻¹ on both by r²SCAN+rVV10."}}, "run_times": {"about": "Measured hours of all the calculations that this pair draws on, most of which other records share. A card is a GPU.", "programs": ["dft", "dft", "PET-MAD-S 1.6.0", "simple-dftd3 1.7"], "r²SCAN+rVV10": {"core_hours": 884.84}, "rev-vdW-DF2": {"core_hours": 133.94}, "optB88-vdW": {"core_hours": 125.74}, "HSE06-D3(BJ)": {"core_hours": 2.75, "card_hours": 0.1}, "ωB97M-V": {"core_hours": 6.97, "card_hours": 0.2}, "searches, and other runs": {"core_hours": 254.51, "card_hours": 0.2}}}